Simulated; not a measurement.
{"formula": "SrCuScSe2S", "space_group": "Cmcm", "property": "point defect", "of": {"defect": "Cu vacancy"}, "method": {"name": "HSE06 supercell at one k-point, with the atoms held where r²SCAN left them after a search in PBEsol, and corrected for its size", "program": "VASP 6.6.1, with our DFT code for the band gap and the permittivities, and pydefect 0.10.1 for the correction"}, "notes": ["Charges from +1 to −1 were calculated, in a supercell of 60 atoms whose images lie 9.9 Å apart. There, at one mean-value k-point, away from Γ, VASP relaxed seven defect structures with PBEsol, and then, with r²SCAN, the best at each charge that the defect held. A relaxation stops, often at its first step in the second functional, once it is predicted to gain under 4 meV more in the first or 8 meV in the second, and that gain is counted. One that runs out of steps may have up to 50 meV left. The size correction (after Kumagai and Oba) uses a static permittivity of 14 to 21 by axis.", "A shallow level's depth isn't the hybrid's own, since the model takes its mass and permittivity from the study in r²SCAN.", "The remaining notes are on the crystal's structure and ground state.", "r²SCAN puts Cu's and Ag's filled d levels too high, so such a compound's gap is typically 0.6 to 1.1 eV too narrow, and can close."], "caution": "Some of these results are doubtful; see the notes after them.", "values": {"host_band_gap_eV": 1.62, "stable_charges": [0, -1], "transition_levels": [{"charges": "0/-1", "above_valence_band_eV": 0.02, "below_conduction_band_eV": 1.59, "kind": "shallow acceptor"}]}, "structure": {"cell": {"a": 3.935, "b": 13.292, "c": 9.914}, "sites": [["Sr", "4c", 0, 0.2606, 0.25], ["Cu", "4c", 0, 0.5253, 0.25], ["Sc", "4a", 0, 0, 0], ["Se", "8f", 0, 0.3635, 0.5564], ["S", "4c", 0, 0.9319, 0.25]], "relaxed_in": "r²SCAN", "starting_structure": "a calculated one from the Open Quantum Materials Database"}, "ground_state": {"method": "r²SCAN", "program": "our DFT code", "energy_above_hull_meV_per_atom": 0, "magnetic_order": "none"}, "notes_on_the_results": {"notes": ["VASP then ran HSE06 on three of the defect's structures and on the perfect cell, with the atoms held. Those are the states that were stable in r²SCAN or might become so, and the hybrid hasn't tested any other charge. The valence-band top is the perfect cell's highest level, moved by r²SCAN's step from its k-point to the true top, and the gap of 1.6 eV is HSE06's by our DFT code.", "As the Fermi level rises through the gap, the defect's charge goes from 0 to −1. (0/−1) is shallow: no deeper state of its hole was found, and a hydrogen-like model with a calculated band mass of 0.54 free-electron masses binds it by roughly 0.023 eV. No positive state was found to be stable in the gap (though the crossing (+1/−1) lies only 0.09 eV inside the valence band).", "Counting from the valence-band top, the study from r²SCAN's energies, in the same gap, has (0/−1) shallow, about 0.023 eV from the valence-band top by a hydrogen-like model.", "At a charge of −1, its 2 nearest S (at first 2.33 Å away) move about 0.05 Å outwards, and its 2 nearest Se (at first 2.42 Å away) move by under 0.05 Å on average.", "In HSE06 some of the charge is in a band at a charge of 0, so that state is left out.", "These further numbers aren't settled. A state at a charge of 0 isn't counted, since some of the charge is in a band. If it is counted, then by HSE06's own states, at +1, 0 and −1, (0/−1) lies 0.05 eV inside the valence band. The energy of so spread a hole depends on the cell. At its one k-point, the perfect crystal's highest filled level lies 0.23 eV below the valence-band top, and the hole gains up to 0.10 eV by exchange with itself."], "on_the_method": {"known_error": "This sort of defect wasn't checked systematically, but donors' levels deeper than 0.1 eV were 0.3 eV from measured ones on average, and anion vacancies' 0.5 eV."}}, "run_times": {"this_property": ["Our DFT code, r²SCAN single point (12 atoms, 48 k-points): 14 s on 4 vCPUs (Intel Xeon).", "Our DFT code, HSE06 single point with band energies (12 atoms, 81 k-points, bands at 1 k-point): 94 s on 16 vCPUs (AMD EPYC).", "Our DFT code, r²SCAN single point with band energies (12 atoms, 96 k-points, bands at 4 k-points): 33 s on 4 vCPUs (Intel Xeon).", "Our DFT code, r²SCAN DFPT Γ-point phonons, permittivity and Born charges with their ground state (12 atoms, 96 k-points, further k-points of its own for the field's response): 53 s on 16 vCPUs (AMD EPYC).", "pydefect, finite-size charge corrections, 11 runs: 2 to 3 s each on 4 vCPUs, summing to 29 s.", "Its runs, timed or not, include those on the perfect crystal, and the semilocal search for the defect's structures."]}}